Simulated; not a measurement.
{"series": "A film of a tetragonal (P4mm) perovskite-type crystal (001), 17 cation planes thick, ending in BO₂, at the polar bulk's lattice, between VN(001) electrodes", "what_changes": "the film", "about": "These values are gathered from the members' own records, and the series may have further members that aren't given here. A pair of members is compared in the methods that have both. The methods disagree on it if two put it in opposite orders, each by more than any stated margin, and it's otherwise too close to tell if one is within that margin. Signs are counted likewise. A percentage is null where the mean size is within the margin. Agreement between methods doesn't show that they're right.", "quantities": [{"quantity": "the electron barrier at the top electrode, with the polarisation pointing towards it, with HSE06's band edges, in eV", "methods_and_checks": ["Each is a shorted, periodic stack at 0 K, relaxed in r²SCAN+rVV10 in VASP from one domain, with interfaces that the learned potential PET-MAD proposed. The other methods are single points on that structure. The electrodes are strained onto the film, by amounts and in cells that can differ between members. An alloy is one ordered arrangement. A stack with an electrode of pure Fe, Co or Ni has collinear spin, and any other has no spin, even if it's magnetic. A barrier is the distance from the Fermi level to the film's band edge, extrapolated to its outermost cations along the straight line of the electrostatic potential at its middle's atoms, whose slope is the field. In a polar (001) fluorite that line is fitted with a tail from each face, which falls to 31% a plane, so its field is the one that the middle would have without the faces' distortions. The values with HSE06's edges are r²SCAN+rVV10's, moved by HSE06's shift of the edge in the film's bulk, so for one bulk their changes are r²SCAN+rVV10's own. These ideal interfaces miss our marks against measured ones, which are rough, oxidised and full of defects. Our 52 barriers with HSE06's edges are a mean of 0.6 eV (28%) off, counting three that we couldn't calculate as wholly wrong, and their changes between electrodes 0.47 eV (94%), with 71% of signs right. In GaN the Fermi level always came out too near the valence band, by up to 1.2 eV. In our own tests, HSE06 in the whole stack differed from its edges alone by a mean of 0.15 eV, and by up to 0.7 (25%). An electrode twice as thick moved two stacks' barriers by up to 0.07 eV (3%), and Quantum ESPRESSO matched VASP's PBEsol barriers to a mean of 0.01 eV (under 1%). Faces of nearly the same energy can have very different barriers, and the search can miss a lower one. Between HfO₂, Hf₀.₅Zr₀.₅O₂ and ZrO₂ on one electrode, beyond the usual shift between those films, 30% of the barriers differed by over 0.25 eV (14% of their mean), and the worst by 2.5 eV, which can reverse the change on switching. So such a difference may come from the face that was found, and not from the film or electrode."]}, {"quantity": "the electron barrier at the top electrode, with the polarisation pointing towards it, in eV", "methods_and_checks": ["Each is a shorted, periodic stack at 0 K, relaxed in r²SCAN+rVV10 in VASP from one domain, with interfaces that the learned potential PET-MAD proposed. The other methods are single points on that structure. The electrodes are strained onto the film, by amounts and in cells that can differ between members. An alloy is one ordered arrangement. A stack with an electrode of pure Fe, Co or Ni has collinear spin, and any other has no spin, even if it's magnetic. A barrier is the distance from the Fermi level to the film's band edge, extrapolated to its outermost cations along the straight line of the electrostatic potential at its middle's atoms, whose slope is the field. In a polar (001) fluorite that line is fitted with a tail from each face, which falls to 31% a plane, so its field is the one that the middle would have without the faces' distortions. These ideal interfaces miss our marks against measured ones, which are rough, oxidised and full of defects. Our 52 barriers with HSE06's edges are a mean of 0.6 eV (28%) off, counting three that we couldn't calculate as wholly wrong, and their changes between electrodes 0.47 eV (94%), with 71% of signs right. In GaN the Fermi level always came out too near the valence band, by up to 1.2 eV. In our own tests, HSE06 in the whole stack differed from its edges alone by a mean of 0.15 eV, and by up to 0.7 (25%). An electrode twice as thick moved two stacks' barriers by up to 0.07 eV (3%), and Quantum ESPRESSO matched VASP's PBEsol barriers to a mean of 0.01 eV (under 1%). Faces of nearly the same energy can have very different barriers, and the search can miss a lower one. Between HfO₂, Hf₀.₅Zr₀.₅O₂ and ZrO₂ on one electrode, beyond the usual shift between those films, 30% of the barriers differed by over 0.25 eV (14% of their mean), and the worst by 2.5 eV, which can reverse the change on switching. So such a difference may come from the face that was found, and not from the film or electrode."], "members": [{"member": "BaTiO₃", "note": "Its cell has 16 Å², with an electrode strained by up to 3%. It has doubts on the k-mesh. ", "r²SCAN+rVV10": -0.21, "PBEsol": -0.23, "LDA": -0.24, "RPBE": -0.22}, {"member": "KNbO₃", "note": "Its cell has 16 Å², with an electrode strained by up to 3%. It has doubts on the k-mesh. ", "r²SCAN+rVV10": -0.35, "PBEsol": -0.38, "LDA": -0.39, "RPBE": -0.37}, {"member": "PbTiO₃", "note": "Its cell has 15 Å², with an electrode strained by up to 5%. It has doubts on the k-mesh and spin. ", "r²SCAN+rVV10": -0.38, "PBEsol": -0.38, "LDA": -0.38, "RPBE": -0.37}, {"member": "PbZr₀.₅Ti₀.₅O₃", "note": "Its cell has 32 Å², with an electrode strained by up to 3%. It has doubts on the k-mesh and spin. ", "r²SCAN+rVV10": -0.3, "PBEsol": -0.28, "LDA": -0.27, "RPBE": -0.28}], "agreement": {"margin": 0.05, "all methods": {"on_each_member's_sign": {"agree": 4, "disagree": 0}, "on_each_pair's_order": {"agree": 3, "disagree": 0, "too_close_to_tell": 3}}, "PBEsol against r²SCAN+rVV10": {"on_each_member's_sign": {"agree": 4, "disagree": 0}, "on_each_pair's_order": {"agree": 3, "disagree": 0, "too_close_to_tell": 3}, "mean_difference": -0.0075, "mean_absolute_difference_as_percent_of_the_mean_size": 5.6, "mean_absolute_difference_in_changes_between_members_as_percent_of_their_mean_size": 30.4}, "LDA against r²SCAN+rVV10": {"on_each_member's_sign": {"agree": 4, "disagree": 0}, "on_each_pair's_order": {"agree": 3, "disagree": 0, "too_close_to_tell": 3}, "mean_absolute_difference_as_percent_of_the_mean_size": 8.1, "mean_absolute_difference_in_changes_between_members_as_percent_of_their_mean_size": 42.9}, "RPBE against r²SCAN+rVV10": {"on_each_member's_sign": {"agree": 4, "disagree": 0}, "on_each_pair's_order": {"agree": 4, "disagree": 0, "too_close_to_tell": 2}, "mean_difference": 0.0, "mean_absolute_difference_as_percent_of_the_mean_size": 4.8, "mean_absolute_difference_in_changes_between_members_as_percent_of_their_mean_size": 25.0}}}, {"quantity": "the electron barrier at the top electrode, with the polarisation pointing away from it, with HSE06's band edges, in eV", "methods_and_checks": ["Each is a shorted, periodic stack at 0 K, relaxed in r²SCAN+rVV10 in VASP from one domain, with interfaces that the learned potential PET-MAD proposed. The other methods are single points on that structure. The electrodes are strained onto the film, by amounts and in cells that can differ between members. An alloy is one ordered arrangement. A stack with an electrode of pure Fe, Co or Ni has collinear spin, and any other has no spin, even if it's magnetic. A barrier is the distance from the Fermi level to the film's band edge, extrapolated to its outermost cations along the straight line of the electrostatic potential at its middle's atoms, whose slope is the field. In a polar (001) fluorite that line is fitted with a tail from each face, which falls to 31% a plane, so its field is the one that the middle would have without the faces' distortions. The values with HSE06's edges are r²SCAN+rVV10's, moved by HSE06's shift of the edge in the film's bulk, so for one bulk their changes are r²SCAN+rVV10's own. These ideal interfaces miss our marks against measured ones, which are rough, oxidised and full of defects. Our 52 barriers with HSE06's edges are a mean of 0.6 eV (28%) off, counting three that we couldn't calculate as wholly wrong, and their changes between electrodes 0.47 eV (94%), with 71% of signs right. In GaN the Fermi level always came out too near the valence band, by up to 1.2 eV. In our own tests, HSE06 in the whole stack differed from its edges alone by a mean of 0.15 eV, and by up to 0.7 (25%). An electrode twice as thick moved two stacks' barriers by up to 0.07 eV (3%), and Quantum ESPRESSO matched VASP's PBEsol barriers to a mean of 0.01 eV (under 1%). Faces of nearly the same energy can have very different barriers, and the search can miss a lower one. Between HfO₂, Hf₀.₅Zr₀.₅O₂ and ZrO₂ on one electrode, beyond the usual shift between those films, 30% of the barriers differed by over 0.25 eV (14% of their mean), and the worst by 2.5 eV, which can reverse the change on switching. So such a difference may come from the face that was found, and not from the film or electrode."]}, {"quantity": "the electron barrier at the top electrode, with the polarisation pointing away from it, in eV", "methods_and_checks": ["Each is a shorted, periodic stack at 0 K, relaxed in r²SCAN+rVV10 in VASP from one domain, with interfaces that the learned potential PET-MAD proposed. The other methods are single points on that structure. The electrodes are strained onto the film, by amounts and in cells that can differ between members. An alloy is one ordered arrangement. A stack with an electrode of pure Fe, Co or Ni has collinear spin, and any other has no spin, even if it's magnetic. A barrier is the distance from the Fermi level to the film's band edge, extrapolated to its outermost cations along the straight line of the electrostatic potential at its middle's atoms, whose slope is the field. In a polar (001) fluorite that line is fitted with a tail from each face, which falls to 31% a plane, so its field is the one that the middle would have without the faces' distortions. These ideal interfaces miss our marks against measured ones, which are rough, oxidised and full of defects. Our 52 barriers with HSE06's edges are a mean of 0.6 eV (28%) off, counting three that we couldn't calculate as wholly wrong, and their changes between electrodes 0.47 eV (94%), with 71% of signs right. In GaN the Fermi level always came out too near the valence band, by up to 1.2 eV. In our own tests, HSE06 in the whole stack differed from its edges alone by a mean of 0.15 eV, and by up to 0.7 (25%). An electrode twice as thick moved two stacks' barriers by up to 0.07 eV (3%), and Quantum ESPRESSO matched VASP's PBEsol barriers to a mean of 0.01 eV (under 1%). Faces of nearly the same energy can have very different barriers, and the search can miss a lower one. Between HfO₂, Hf₀.₅Zr₀.₅O₂ and ZrO₂ on one electrode, beyond the usual shift between those films, 30% of the barriers differed by over 0.25 eV (14% of their mean), and the worst by 2.5 eV, which can reverse the change on switching. So such a difference may come from the face that was found, and not from the film or electrode."]}, {"quantity": "the upward polarisation in the film's middle, as a share of the bulk's at the same strain, after relaxing from the upward state", "methods_and_checks": ["Each is a shorted, periodic stack at 0 K, relaxed in r²SCAN+rVV10 in VASP from one domain, with interfaces that the learned potential PET-MAD proposed. The other methods are single points on that structure. The electrodes are strained onto the film, by amounts and in cells that can differ between members. An alloy is one ordered arrangement. A stack with an electrode of pure Fe, Co or Ni has collinear spin, and any other has no spin, even if it's magnetic. The barriers' changes on switching also miss our mark. Eight are a mean of 0.7 eV (130%) from measured ones, which is worse than guessing no change. SrRuO₃'s screening length on BaTiO₃ is 2.1 and 3.4 times two measured ones. An electrode twice as thick moved two stacks' changes by 0.05 eV (14 and 10%). Faces of nearly the same energy can have very different barriers, and the search can miss a lower one. Between HfO₂, Hf₀.₅Zr₀.₅O₂ and ZrO₂ on one electrode, beyond the usual shift between those films, 30% of the barriers differed by over 0.25 eV (14% of their mean), and the worst by 2.5 eV, which can reverse the change on switching. So such a difference may come from the face that was found, and not from the film or electrode."], "members": [{"member": "BaTiO₃", "note": "Its cell has 16 Å², with an electrode strained by up to 3%. It has doubts on the k-mesh. ", "r²SCAN+rVV10": 0.92}, {"member": "KNbO₃", "note": "Its cell has 16 Å², with an electrode strained by up to 3%. It has doubts on the k-mesh. ", "r²SCAN+rVV10": 0.94}, {"member": "PbTiO₃", "note": "Its cell has 15 Å², with an electrode strained by up to 5%. It has doubts on the k-mesh and spin. ", "r²SCAN+rVV10": 0.86}, {"member": "PbZr₀.₅Ti₀.₅O₃", "note": "Its cell has 32 Å², with an electrode strained by up to 3%. It has doubts on the k-mesh and spin. ", "r²SCAN+rVV10": 0.93}]}, {"quantity": "the top electrode's electron barrier with the polarisation pointing away from it, less that with it pointing towards it, in eV", "methods_and_checks": ["Each is a shorted, periodic stack at 0 K, relaxed in r²SCAN+rVV10 in VASP from one domain, with interfaces that the learned potential PET-MAD proposed. The other methods are single points on that structure. The electrodes are strained onto the film, by amounts and in cells that can differ between members. An alloy is one ordered arrangement. A stack with an electrode of pure Fe, Co or Ni has collinear spin, and any other has no spin, even if it's magnetic. A barrier is the distance from the Fermi level to the film's band edge, extrapolated to its outermost cations along the straight line of the electrostatic potential at its middle's atoms, whose slope is the field. In a polar (001) fluorite that line is fitted with a tail from each face, which falls to 31% a plane, so its field is the one that the middle would have without the faces' distortions. A cubic electrode on a perovskite starts from one registry in both polarities, and otherwise each polarity has its own lowest interfaces. A change in their bonding can outweigh the imperfect screening, and reverse the sign. The barriers' changes on switching also miss our mark. Eight are a mean of 0.7 eV (130%) from measured ones, which is worse than guessing no change. SrRuO₃'s screening length on BaTiO₃ is 2.1 and 3.4 times two measured ones. An electrode twice as thick moved two stacks' changes by 0.05 eV (14 and 10%). Faces of nearly the same energy can have very different barriers, and the search can miss a lower one. Between HfO₂, Hf₀.₅Zr₀.₅O₂ and ZrO₂ on one electrode, beyond the usual shift between those films, 30% of the barriers differed by over 0.25 eV (14% of their mean), and the worst by 2.5 eV, which can reverse the change on switching. So such a difference may come from the face that was found, and not from the film or electrode."]}, {"quantity": "the top electrode's effective screening length, in Å", "methods_and_checks": ["Each is a shorted, periodic stack at 0 K, relaxed in r²SCAN+rVV10 in VASP from one domain, with interfaces that the learned potential PET-MAD proposed. The other methods are single points on that structure. The electrodes are strained onto the film, by amounts and in cells that can differ between members. An alloy is one ordered arrangement. A stack with an electrode of pure Fe, Co or Ni has collinear spin, and any other has no spin, even if it's magnetic. A barrier is the distance from the Fermi level to the film's band edge, extrapolated to its outermost cations along the straight line of the electrostatic potential at its middle's atoms, whose slope is the field. In a polar (001) fluorite that line is fitted with a tail from each face, which falls to 31% a plane, so its field is the one that the middle would have without the faces' distortions. The effective screening length is ε₀ times the barrier's change on switching, over the displacement field's. A cubic electrode on a perovskite starts from one registry in both polarities, and otherwise each polarity has its own lowest interfaces. A change in their bonding can outweigh the imperfect screening, and reverse the sign. The barriers' changes on switching also miss our mark. Eight are a mean of 0.7 eV (130%) from measured ones, which is worse than guessing no change. SrRuO₃'s screening length on BaTiO₃ is 2.1 and 3.4 times two measured ones. An electrode twice as thick moved two stacks' changes by 0.05 eV (14 and 10%). Faces of nearly the same energy can have very different barriers, and the search can miss a lower one. Between HfO₂, Hf₀.₅Zr₀.₅O₂ and ZrO₂ on one electrode, beyond the usual shift between those films, 30% of the barriers differed by over 0.25 eV (14% of their mean), and the worst by 2.5 eV, which can reverse the change on switching. So such a difference may come from the face that was found, and not from the film or electrode."]}, {"quantity": "the field along the polarisation, in MV/cm", "methods_and_checks": ["Each is a shorted, periodic stack at 0 K, relaxed in r²SCAN+rVV10 in VASP from one domain, with interfaces that the learned potential PET-MAD proposed. The other methods are single points on that structure. The electrodes are strained onto the film, by amounts and in cells that can differ between members. An alloy is one ordered arrangement. A stack with an electrode of pure Fe, Co or Ni has collinear spin, and any other has no spin, even if it's magnetic. A barrier is the distance from the Fermi level to the film's band edge, extrapolated to its outermost cations along the straight line of the electrostatic potential at its middle's atoms, whose slope is the field. In a polar (001) fluorite that line is fitted with a tail from each face, which falls to 31% a plane, so its field is the one that the middle would have without the faces' distortions. A cubic electrode on a perovskite starts from one registry in both polarities, and otherwise each polarity has its own lowest interfaces. A change in their bonding can outweigh the imperfect screening, and reverse the sign. The barriers' changes on switching also miss our mark. Eight are a mean of 0.7 eV (130%) from measured ones, which is worse than guessing no change. SrRuO₃'s screening length on BaTiO₃ is 2.1 and 3.4 times two measured ones. An electrode twice as thick moved two stacks' changes by 0.05 eV (14 and 10%). Faces of nearly the same energy can have very different barriers, and the search can miss a lower one. Between HfO₂, Hf₀.₅Zr₀.₅O₂ and ZrO₂ on one electrode, beyond the usual shift between those films, 30% of the barriers differed by over 0.25 eV (14% of their mean), and the worst by 2.5 eV, which can reverse the change on switching. So such a difference may come from the face that was found, and not from the film or electrode."]}]}